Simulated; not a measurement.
{"formula": "Rh2MnSi", "space_group": "P4/mmm", "property": "plasma frequency and Fermi velocity", "method": {"name": "r²SCAN", "program": "The DFT code and BoltzTraP2 26.3.1", "known_error": "In our tests on 28 metals, its plasma frequencies missed the measured ones by 13% in the median and were mostly too high, most of all in the magnets Fe and FeSn, at 1.7 and 2.6 times the measured."}, "notes": ["BoltzTraP2 interpolated the bands from 180 irreducible k-points. The sums over the Fermi surface are at 300 K, without spin–orbit coupling. The plasma frequency is Drude's, unscreened. All electrons are taken to have one mean free path λ, which isn't calculated. Correlations that make electrons heavier are left out.", "These are the figures of the magnetic order that is given, and can change much with that order.", "The remaining notes are on the crystal's structure and ground state.", "r²SCAN can give a metal moments that are too large, or that the real one lacks, and can choose the wrong order."], "values": {"plasma_frequency_eV": 3.33, "rms_fermi_velocity_1e5_m_per_s": 5.48, "resistivity_times_mean_free_path_1e-16_ohm_m2": 25.9, "lowest_plasma_frequency_eV": 3.24, "highest_plasma_frequency_eV": 3.49, "resistivity_times_mean_free_path_along_best_axis_1e-16_ohm_m2": 20.7, "resistivity_times_mean_free_path_along_worst_axis_1e-16_ohm_m2": 29.7}, "structure": {"cell": {"a": 2.849, "c": 6.569}, "sites": [["Rh", "2g", 0, 0, 0.2831], ["Mn", "1c", 0.5, 0.5, 0], ["Si", "1d", 0.5, 0.5, 0.5]], "relaxed_in": "r²SCAN", "starting_structure": "a calculated one from the Open Quantum Materials Database"}, "ground_state": {"method": "r²SCAN", "program": "dft", "energy_above_hull_meV_per_atom": 0, "magnetic_order": "antiferromagnetic"}, "notes_on_the_results": {"notes": ["The plasma frequency is 3.24 eV in the ab plane and 3.49 along c, with a root mean square of 3.33. On their own k-mesh, these sums have 0.19 states per eV and atom at the Fermi level.", "The resistivity times λ is 29.7 × 10⁻¹⁶ Ω m² in the ab plane and 20.7 along c, with a harmonic mean of 25.9."]}, "run_times": {"this_property": ["r²SCAN single point with band energies, 3 runs (8 atoms, 810 k-points, spin-polarised): from 15 s (bands at 75 k-points) to 34 s (bands at 320 k-points) on 16 vCPUs (Intel Xeon), summing to 66 s.", "BoltzTraP2, band interpolation and Boltzmann transport, 2 runs (8 atoms, 12 bands): 11 s (180 irreducible k-points) and 12 s (75 irreducible k-points) on 4 vCPUs (AMD EPYC).", "Together these used 19 vCPU-minutes."]}}